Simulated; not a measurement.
{"formula": "CaAu6Ga3", "space_group": "P1", "property": "Mössbauer parameters", "of": {"nucleus": "197Au"}, "method": {"name": "r²SCAN", "program": "dft", "known_error": "Those of linear gold(I) were 11 to 38% too small, and those of square-planar gold(III) up to 1.9 mm/s off, most of all where the measured one is near zero."}, "notes": ["Spin–orbit coupling is left out, which can move the gradients at and beside Au. In our tests it moved some heavy elements' by next to nothing, and Bi's in Bi₂Se₃ by over half.", "Where the asymmetry is near 1, the signs and Vzz's axis say little.", "The line was fitted to shifts from −1.47 to +2.45 mm/s, so one outside that range may be further off."], "values": {"sites": {"Au1": {"isomer_shift_mm_per_s": null, "quadrupole_splitting_mm_per_s": 2.42, "Vzz_1e21_V_per_m2": 21.1, "asymmetry": 0.71, "Vzz_axis": "at 83° to its shortest bond (to Ga)"}, "Au2": {"isomer_shift_mm_per_s": null, "quadrupole_splitting_mm_per_s": 2.49, "Vzz_1e21_V_per_m2": 21.0, "asymmetry": 0.86, "Vzz_axis": "at 81° to its shortest bond (to Ga)"}, "Au3": {"isomer_shift_mm_per_s": null, "quadrupole_splitting_mm_per_s": -2.61, "Vzz_1e21_V_per_m2": -23.6, "asymmetry": 0.51, "Vzz_axis": "at 21° to its shortest bond (to Ga)"}, "Au4": {"isomer_shift_mm_per_s": null, "quadrupole_splitting_mm_per_s": -2.36, "Vzz_1e21_V_per_m2": -20.6, "asymmetry": 0.7, "Vzz_axis": "towards a neighbouring Ga"}, "Au5": {"isomer_shift_mm_per_s": null, "quadrupole_splitting_mm_per_s": -1.34, "Vzz_1e21_V_per_m2": -11.6, "asymmetry": 0.74, "Vzz_axis": "at 29° to its shortest bond (to Ga)"}, "Au6": {"isomer_shift_mm_per_s": null, "quadrupole_splitting_mm_per_s": 2.0, "Vzz_1e21_V_per_m2": 16.8, "asymmetry": 0.89, "Vzz_axis": "at 78° to its shortest bond (to Ga)"}}}, "structure": {"cell": {"a": 6.197, "b": 6.334, "c": 6.53, "alpha": 93.48, "beta": 109.19, "gamma": 119.64}, "sites": [["Ca", "1a", 0, 0, 0], ["Au", "1a", 0.0272, 0.5135, 0.9948], ["Au", "1a", 0.0491, 0.9659, 0.5038], ["Au", "1a", 0.318, 0.4739, 0.4124], ["Au", "1a", 0.4298, 0.963, 0.8939], ["Au", "1a", 0.6548, 0.4524, 0.1935], ["Au", "1a", 0.6795, 0.1063, 0.5802], ["Ga", "1a", 0.0397, 0.552, 0.5829], ["Ga", "1a", 0.5181, 0.3733, 0.7626], ["Ga", "1a", 0.5598, 0.8076, 0.2232]], "relaxed_in": "r²SCAN", "starting_structure": "a calculated one from the Alexandria database"}, "ground_state": {"method": "r²SCAN", "program": "dft", "energy_above_hull_meV_per_atom": 83, "magnetic_order": "none"}, "notes_on_the_results": {"notes": ["The parameters are for atoms at rest. Velocities are for the γ ray of 77.3 keV. The splitting has the sign of eQVzz, for the ground level's tabulated quadrupole moment Q of +547 mb (Stone, IAEA, INDC(NDS)-0833, 2021). A site's number counts its element's sites in the structure's order.", "At Au1 the isomer shift comes out as +2.86 mm/s.", "At Au2 the isomer shift comes out as +3.01 mm/s.", "At Au3 the isomer shift comes out as +3.90 mm/s.", "At Au4 the isomer shift comes out as +3.49 mm/s.", "At Au5 the isomer shift comes out as +2.68 mm/s.", "At Au6 the isomer shift comes out as +3.69 mm/s.", "By Löwdin's projections in the DFT code, Au1's d orbitals hold 9.67 electrons, and dxy + dx²−y² − (dxz + dyz)/2 − dz² is −0.05, with z along the axis of Vzz; Au2's d orbitals hold 9.67 electrons, and dxy + dx²−y² − (dxz + dyz)/2 − dz² is −0.09, with z along the axis of Vzz; Au3's d orbitals hold 9.63 electrons, and dxy + dx²−y² − (dxz + dyz)/2 − dz² is +0.07, with z along the axis of Vzz. These counts move charge from anions to cations, so they compare only between sites with like neighbours, and to about 0.03 electron. A positive imbalance makes Vzz more positive, but uneven p orbitals, which aren't counted, often outweigh it.", "The isomer shift is against a source in Pt, from the density at the nucleus by a straight line that is fitted to the measured shifts of 12 sites. It misses those by nearly a fifth of their range, so the shift isn't given as a value."]}, "run_times": {"this_property": ["r²SCAN single point with electric field gradients (10 atoms, 2,028 k-points): 4.3 min on 16 vCPUs (Intel Xeon).", "r²SCAN single point with electric field gradients on a coarser k-mesh as a check (10 atoms, 990 k-points): 2.1 min on 16 vCPUs (Intel Xeon).", "r²SCAN single point (10 atoms, 448 k-points): 33 s on 16 vCPUs (AMD EPYC).", "Together these used 1.9 vCPU-hours."]}}